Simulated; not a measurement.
{"formula": "LiCrP2Se6", "space_group": "C2", "property": "magnetic ordering temperature, exchange couplings and magnons", "method": {"name": "r²SCAN+rVV10 fit to collinear orders' energies, with a classical Monte Carlo", "program": "The DFT code and UppASD 6.0.2", "known_error": "On insulators in our tests, it came within a quarter of the measured ordering temperature for 8 of 17, and was mostly too high."}, "notes": ["These values belong to the calculated collinear order, which may well not be the real one, and another order would have others.", "The couplings are from the energies of collinear orders, with the relaxed crystal held. 16 runs were made, in cells of up to 40 atoms. The k-meshes have 16 to 30 points.", "The model leaves out anisotropy, which can hold a collinear order against a small gain.", "The Curie–Weiss temperature is much rougher than an ordering temperature, and can have the wrong sign where couplings compete.", "A coupling's neighbours are the number of such pairs that an atom of its first site has, on average.", "With the same couplings, quantum spins S would have mean-field and Curie–Weiss temperatures (S + 1)/S times as large as these classical ones.", "For Cr, Mn, Fe and Ni, r²SCAN's couplings are about 1.2 to 2.2 times too strong (judging by Alaei et al., arXiv:2504.15764). Classical spins order too low, which partly hides that in the temperature.", "The remaining notes are on the crystal's structure and ground state.", "Without a U, the gap in r²SCAN+rVV10 of a compound with moments on an open d shell can be several times too narrow.", "r²SCAN+rVV10 can choose the wrong magnetic order, or give one to a crystal that really has none."], "caution": "Some of these results are doubtful; see the notes after them.", "structure": {"cell": {"a": 6.25, "b": 10.829, "c": 7.012, "beta": 106.65}, "sites": [["Li", "2a", 0, 0, 0], ["Cr", "2a", 0, 0.6658, 0], ["P", "4c", 0.0526, 0.3328, 0.1627], ["Se", "4c", 0.2306, 0.5087, 0.2487], ["Se", "4c", 0.2325, 0.669, 0.7534], ["Se", "4c", 0.2395, 0.8204, 0.2468]], "relaxed_in": "r²SCAN+rVV10", "starting_structure": "a calculated one, made by putting other elements into a structure from the Materials Project or the Crystallography Open Database and relaxing it with the learned potential PET-OMat"}, "values": {"curie_temperature_K": null, "mean_field_temperature_K": null, "curie_weiss_temperature_K": 68, "model_keeps_the_order": false, "magnon_bandwidth_meV": null, "mean_spins_with_what_they_induce_μB": {"Cr": 3.0}, "chief_couplings": [{"pair": "Cr–Cr", "distance_Å": 6.25, "neighbours": 4, "J_meV": 2.98}, {"pair": "Cr–Cr", "distance_Å": 6.25, "neighbours": 2, "J_meV": 2.87}, {"pair": "Cr–Cr", "distance_Å": 7.01, "neighbours": 2, "J_meV": 0.24}, {"pair": "Cr–Cr", "distance_Å": 7.94, "neighbours": 2, "J_meV": -0.22}, {"pair": "Cr–Cr", "distance_Å": 8.7, "neighbours": 4, "J_meV": -0.05}]}, "ground_state": {"method": "r²SCAN+rVV10", "program": "dft", "energy_above_hull_meV_per_atom": 0, "magnetic_order": "ferromagnetic", "kind_of_order_is_decided_in_this_method": false}, "notes_on_the_results": {"notes": ["They are fitted to E = −Σ J e·e over pairs of unit vectors, so a positive J favours parallel spins. There are 5 couplings, out to 8.7 Å, which take in those of longer bonds. The fit misses the energies by 0.05 meV per spin, where those energies span 12 meV per spin.", "All of one atom's couplings add up to: Cr +17.5 meV.", "Cooled in UppASD, the model ends in another collinear order, 0.13 meV per spin below this order. That gain is 1.4% of the cooled state's energy. In that state the Cr–Cr pairs at 7.01 Å that are parallel in this order have a mean cosine of −1.00, and the Cr–Cr pairs at 7.94 Å that are parallel in this order have a mean cosine of −1.00.", "In a classical Monte Carlo (UppASD) the cooled state orders at 38 K, against 69 K in mean field. Since that state isn't the collinear order that was calculated, neither of its temperatures is given as a value. In one direction its order has next to no stiffness, since its layers or chains are hardly coupled or since couplings cancel, and a lone layer or chain of such spins never quite orders. So the Monte Carlo's figure is only an estimate: the temperature at which the order spreads across the finite sample that was simulated, or across one of its layers. Whether and where the real crystal orders would depend on its anisotropy and on quantum fluctuations, which are left out.", "The remaining notes are on the crystal's structure and ground state.", "The magnetic order is undecided, since the lowest states are too close to rank with confidence.", "The gap depends on the order: in r²SCAN+rVV10 and on the same k-points, another state, with opposed spins and no net moment, has a gap that is 0.20 eV wider."]}, "run_times": {"this_property": ["r²SCAN+rVV10 single point, 16 runs (spin-polarised): from 12 s (20 atoms, 30 k-points) to 44 s (40 atoms, 16 k-points) on 16 vCPUs, summing to 6.5 min.", "UppASD, classical Heisenberg Monte Carlo temperature scan with the model's ground state (1 spin and 7 couplings per cell, supercells of some thousands of spins): 32 s on 16 vCPUs (AMD EPYC).", "Together these used 1.9 vCPU-hours."]}}